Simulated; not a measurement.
{"formula": "Ba6As3O", "space_group": "Cmc2_1", "property": "band gap", "method": {"name": "HSE06, without phonons or spin–orbit coupling", "program": "dft", "known_error": "In our tests HSE06 left no gap in two magnets that are measured to have one of about 1 eV or more."}, "notes": ["The calculation keeps the crystal's symmetry, so it could miss a gap that needs orbitals or charges to order, or atoms to pair.", "The remaining notes are on the crystal's structure and ground state.", "r²SCAN+rVV10 can give a metal moments that are too large, or that the real one lacks, and can choose the wrong order."], "caution": "The crystal's structure or ground state is in some doubt; see the notes after the results.", "structure": {"cell": {"a": 12.676, "b": 15.778, "c": 7.624}, "sites": [["Ba", "4a", 0, 0.0394, 0], ["Ba", "4a", 0, 0.2118, 0.4726], ["Ba", "8b", 0.1502, 0.2598, 0.9932], ["Ba", "8b", 0.1534, 0.4836, 0.4587], ["As", "4a", 0, 0.3788, 0.7374], ["As", "8b", 0.1811, 0.1049, 0.69], ["O", "4a", 0, 0.1807, 0.1399]], "relaxed_in": "r²SCAN+rVV10", "starting_structure": "a calculated one from the Alexandria database"}, "values": {"band_gap_eV": 0.0}, "ground_state": {"method": "r²SCAN+rVV10", "program": "dft", "energy_above_hull_meV_per_atom": 73, "band_gap_eV": 0.0, "magnetic_order": "ferromagnetic", "kind_of_order_is_decided_in_this_method": false}, "notes_on_the_results": {"notes": ["The valence and conduction bands overlap, by at least 0.40 eV.", "Neither spin has a gap at the Fermi level in HSE06.", "The remaining notes are on the crystal's structure and ground state.", "The magnetic order is undecided, since no order with opposed spins was tried."]}, "run_times": {"this_property": ["HSE06 single point with band energies (20 atoms, 16 k-points, bands at 3 k-points, spin-polarised): 9.1 min on 32 vCPUs (AMD EPYC)."]}}